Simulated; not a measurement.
{"formula": "Y4SnSe2S", "space_group": "Imma", "property": "Mössbauer parameters", "of": {"nucleus": "119Sn"}, "method": {"name": "r²SCAN+rVV10", "program": "dft", "known_error": "In our tests its isomer shifts missed 27 measured ones by 0.12 mm/s on average, and its splittings were typically a quarter off, and too large for tin(II)."}, "notes": ["The parameters are for atoms at rest. Velocities are for the γ ray of 23.87 keV. The splitting has the sign of eQVzz, for the excited level's tabulated quadrupole moment Q of −132 mb (Stone, IAEA, INDC(NDS)-0833, 2021).", "The isomer shift is against CaSnO₃ or SnO₂, from the density at the nucleus by a straight line that is fitted to the measured shifts of 27 sites. How well it ranks similar crystals hasn't been tested.", "Spin–orbit coupling is left out, which can move the gradients at and beside Sn. In our tests it moved some heavy elements' by next to nothing, and Bi's in Bi₂Se₃ by over half.", "Where the asymmetry is near 1, the signs and Vzz's axis say little."], "structure": {"cell": {"a": 8.217, "b": 8.244, "c": 11.648}, "sites": [["Y", "8h", 0, 0.012, 0.748], ["Y", "8i", 0.244, 0.25, 0.5053], ["Sn", "4a", 0, 0, 0], ["Se", "4b", 0, 0, 0.5], ["Se", "4c", 0.25, 0.25, 0.25], ["S", "4d", 0.25, 0.25, 0.75]], "relaxed_in": "r²SCAN+rVV10", "starting_structure": "a calculated one from the Alexandria database"}, "values": {"sites": {"Sn": {"isomer_shift_mm_per_s": 1.89, "quadrupole_splitting_mm_per_s": 0.08, "Vzz_1e21_V_per_m2": -0.9, "asymmetry": 0.84, "Vzz_axis": "along c (towards a neighbouring Y)"}}}, "ground_state": {"method": "r²SCAN+rVV10", "program": "dft", "energy_above_hull_meV_per_atom": 47, "magnetic_order": "none"}, "notes_on_the_results": {"notes": ["At Sn, a coarser mesh of k-points changes the quadrupole splitting by 0.01 mm/s.", "By Löwdin's projections, Sn's valence shell holds 1.33 s and 3.38 p electrons, of which the p orbital along the axis of Vzz holds 1.14 electrons, and the two across it 1.12 each on average. These counts move charge from anions to cations, so they compare only between sites with like neighbours, and to about 0.03 electron. In our tests an imbalance of under 0.2 electron followed the gradient poorly. In a few test crystals an s electron was worth about +3.6 mm/s of shift, and a p electron −0.4."]}, "run_times": {"this_property": ["r²SCAN+rVV10 single point with electric field gradients, 2 runs (16 atoms): 12 s (6×6×6 k-mesh) and 20 s (8×8×8 k-mesh) on 16 vCPUs (AMD EPYC).", "r²SCAN+rVV10 single point (16 atoms, 6×6×6 k-mesh): 23 s on 16 vCPUs (AMD EPYC).", "Together these used 15 vCPU-minutes."]}}